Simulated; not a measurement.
{"formula": "Zr2Nb", "space_group": "P4/nmm", "property": "optical response and colour of a metal", "method": {"name": "r²SCAN", "program": "dft", "known_error": "In our tests on 21 metals, its reflectance near 633 nm missed the measured one by 4 percentage points in the median, but by 19 to 28 in copper, TiN and AuAl₂, and in an earlier test by 38 in VN."}, "notes": ["The spectrum is that of independent particles, without local fields or spin–orbit coupling. The free electrons' damping isn't calculated, but taken as 0.1 eV. The transitions between bands are smeared by 0.1 eV, and their lifetimes, which would smooth peaks and dips, are left out.", "A reflectance is a flat surface's at normal incidence, and the colour is that of its mirror reflection in daylight. They and ε are means over polarisations. The film is free-standing and has that mean ε, and the sunlight is AM1.5G. The sphere is far smaller than the wavelength, and a value for a range is a mean over photon energy.", "The lowest plasmon is taken as the first energy at which ε₁ rises through zero with an ε₂ under 2, or under 5 if that zero is sharp. The strongest peak of energy loss can lie far higher. Over 8 eV ε₁ often grazes zero, so the plasmon can be many eV wide, and another zero could have counted. Its energy hasn't been tested against measurement."], "structure": {"origin_choice": 2, "cell": {"a": 3.349, "c": 11.507}, "sites": [["Zr", "2c", 0.25, 0.25, 0.0915], ["Zr", "2c", 0.25, 0.25, 0.7238], ["Nb", "2c", 0.25, 0.25, 0.4371]], "relaxed_in": "r²SCAN", "starting_structure": "a calculated one from the Alexandria database"}, "values": {"unscreened_plasma_energy_of_free_electrons_eV": 5.21, "least_unscreened_plasma_energy_over_polarisations_eV": 3.68, "polarisation_of_plasmon_and_onset": "across c", "lowest_plasmon_eV": 17.77, "interband_onset_eV": null, "reflectance_percent": {"450 nm": 52, "550 nm": 51, "633 nm": 61, "650 nm": 62}, "permittivity_at_633_nm": {"ε1": -7.4, "ε2": 17}, "interband_ε2": {"0.5 eV": 109, "0.75 eV": 63, "1 eV": 44, "1.25 eV": 28, "1.5 eV": 22, "2 eV": 16, "3 eV": 16, "5 eV": 11}, "plasmonic_quality_−ε1/ε2_at_633_nm": 0.45, "colour_CIELAB": {"L*": 78, "a*": 6, "b*": 1, "C*": 6}, "sunlight_absorbed_by_an_opaque_piece_percent": 34, "daylight_through_a_10_nm_film_percent": 28, "width_of_hyperbolic_range_eV": 0.0, "absorption_of_a_small_sphere_in_water_um2_per_um3": {"400 to 700 nm": 16, "700 to 1350 nm": 4.1}, "mean_interband_ε2_from_800_to_2500_nm": 47}, "ground_state": {"method": "r²SCAN", "program": "dft", "energy_above_hull_meV_per_atom": 65, "magnetic_order": "none"}, "notes_on_the_results": {"notes": ["The free electrons' plasma energy is 5.21 eV (5.8 across c and 3.7 along c). The plasmon is given for light polarised across c, where the crystal conducts best. With the transitions between bands, the lowest plasmon lies at 17.77 eV, where that polarisation's ε₁ rises through zero and ε₂, with the free electrons' part, is 0.47.", "Up to 8 eV, the mean ε₂ of the transitions between bands has a local peak of 16 at 4.4 eV. For light polarised across c, the ε₂ of the transitions between bands is already over 1 at 0.3 eV, the lowest energy that is looked at, so no onset is given. A clear window, in which it stays under 1 just above the plasmon, is looked for only where the plasmon lies under 5 eV.", "At 633 nm, depending on the polarisation, it reflects 60% across c and 62% along c, a contrast of 2 points.", "The absorption of a small sphere of it in water has no strong, clear peak between 0.5 and 5 eV, but rises to 42 μm² per μm³ by 5 eV. The sphere's plasmon needs ε₁ near −3.5 and a small ε₂.", "From 2.26 eV to 2.87 eV, ε₁ is negative for one polarisation and positive for another, and that is the widest of several such stretches. But to count as hyperbolic it has to be larger in size than ε₂ in both, and no such range is 0.05 eV wide. Within that stretch it comes nearest at 2.33 eV, where ε is −2.2 + 16i across c and 2.0 + 14i along c."]}, "run_times": {"this_property": ["r²SCAN single point with independent-particle optics (6 atoms, 486 k-points, 108 bands, k·p interpolation between the k-points): 92 s on 4 vCPUs (Intel Xeon)."]}}